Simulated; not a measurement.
{"formula": "Mg3HgSe4", "space_group": "P-43m", "property": "Pockels effect", "method": {"name": "r²SCAN perturbation theory for χ⁽²⁾, the Raman tensors and the Born charges, and r²SCAN+rVV10 finite displacements for the vibrations at Γ, in a clamped cell at 0 K and at low optical frequency", "program": "The DFT code, with our own scripts for combining those by Veithen, Gonze and Ghosez's formula", "known_error": "In our tests on ten bulk crystals with gaps over 1.5 eV in r²SCAN, a main entry was typically 16% from the measured one and 0.6 to 1.3 times it, but three or four times off against films of AlN and GaN, and other entries were rougher."}, "notes": ["r is in Voigt's notation, with x, y and z along a, b and c. Symmetry gives the entries that aren't listed, and all change sign in the inverted crystal.", "Each largest value is over all polarisations of the light and directions of the field. The field's sense, which isn't given, is the one that makes r positive, and its parts' signs follow that.", "A field E changes the refractive index n by −n³rE/2.", "A direction in square brackets is a lattice vector's.", "The tests that give the known error had no compound of Hg.", "The values leave out spin–orbit coupling.", "The remaining notes are on the crystal's structure and ground state.", "The gap in r²SCAN+rVV10 is typically 20 to 30% too narrow, by our tests.", "With spin–orbit coupling a gap in r²SCAN+rVV10 is usually too narrow, so it needn't be nearer the real one than the gap without."], "values": {"largest_r_pm_per_V": 5.18, "largest_n3r_pm_per_V": 63.9, "largest_n3r_over_the_permittivity_along_the_field_pm_per_V": 6.93, "of_the_largest_r": {"light_polarised": "along [111]", "field": "along [111]", "electrons_part_pm_per_V": 2.44, "ions_part_pm_per_V": 2.74, "clamped_permittivity_along_the_field": 9.21, "vibrations_that_give_most": [{"frequency_cm-1": 39, "part_pm_per_V": 3.46, "kinetic_energy": "45% on Hg, 42% on Se and 13% on Mg"}, {"frequency_cm-1": 151, "part_pm_per_V": -0.74, "kinetic_energy": "78% on Se and 20% on Hg"}]}, "r_pm_per_V": {"r41": -4.48}, "electrons_parts_pm_per_V": {"r41": -2.11}, "ions_parts_pm_per_V": {"r41": -2.37}, "refractive_index": 2.31}, "structure": {"cell": {"a": 5.979}, "sites": [["Mg", "3c", 0, 0.5, 0.5], ["Hg", "1a", 0, 0, 0], ["Se", "4e", 0.2575, 0.2575, 0.2575]], "relaxed_in": "r²SCAN+rVV10", "starting_structure": "a calculated one, made by putting other elements into a structure from the Materials Project or the Crystallography Open Database and relaxing it with the learned potential PET-OMat"}, "ground_state": {"method": "r²SCAN+rVV10", "program": "dft", "energy_above_hull_meV_per_atom": 31, "magnetic_order": "none"}, "notes_on_the_results": {"notes": ["The electrons' response keeps r²SCAN's own gap, which is about 1.9 eV on its k-mesh, though a mesh can miss the band edges. The cell is clamped, as above its acoustic resonances, so the part that a piezoelectric strain adds is left out.", "The product n³r is largest for about the same light and field as r.", "The ratio of n³r to the clamped permittivity along the field is largest for about the same light and field as r."]}, "run_times": {"this_property": ["r²SCAN DFPT Raman tensors and χ⁽²⁾ with their ground state (8 atoms, 4×4×4 k-mesh, 6×6×6 k-mesh for the density and further k-points of its own for the field's response): 43 s on 16 vCPUs (AMD EPYC).", "r²SCAN+rVV10 finite-difference Γ-point phonons with their ground state (8 atoms, 5×5×5 k-mesh): 34 s on 16 vCPUs (AMD EPYC).", "r²SCAN DFPT permittivity and Born charges with their ground state (8 atoms, 5×5×5 k-mesh, further k-points of its own for the field's response): 42 s on 4 vCPUs (Intel Xeon 6975P-C).", "Together these used 23 vCPU-minutes."]}}